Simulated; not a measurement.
{"formula": "Sr2YBiO6", "space_group": "C2/m", "property": "refractive index and optical absorption", "method": {"name": "r²SCAN by independent particles, moved to HSE06's gap, without excitons, local fields, phonons or spin–orbit coupling", "program": "dft", "known_error": "In our tests on 54 crystals with direct gaps over 1.2 eV, it missed the refractive index measured below the gap by 3% on average, while Abbe numbers were about a quarter too high, and absorption near the edge was often only half the measured."}, "notes": ["If p, d or f levels of Bi form a band edge, spin–orbit coupling mixes them, which can brighten a weak or forbidden transition, though not one that parity forbids.", "The onsets share the error of HSE06's gap. In our tests on 150 semiconductors to which it gave 1 to 4 eV, HSE06 missed the measured gap by 0.3 eV on average, and was up to about 1 eV too narrow in ionic ones.", "Coordinates of k are in the reciprocal axes of the conventional cell.", "The remaining notes are on the crystal's structure and ground state.", "The gap in r²SCAN is typically 20 to 30% too narrow, by our tests."], "structure": {"cell": {"a": 10.239, "b": 5.957, "c": 5.975, "beta": 125.04}, "sites": [["Sr", "4i", 0.248, 0, 0.7317], ["Y", "2a", 0, 0, 0], ["Bi", "2d", 0, 0.5, 0.5], ["O", "4i", 0.2596, 0, 0.1621], ["O", "8j", 0.0553, 0.2552, 0.3148]], "relaxed_in": "r²SCAN", "starting_structure": "a guess, made by putting other elements into a known structure and scaling its cell"}, "values": {"refractive_index_at_long_wavelengths": 1.97, "electronic_permittivity": 3.87, "refractive_index_at_589_nm": 2.02, "refractive_index_at_589_nm_by_polarisation": {"along b": 2.01, "nearly perpendicular to the bc plane": 2.02, "at 9° from c": 2.03}, "birefringence_at_long_wavelengths": 0.022, "birefringence_at_589_nm": 0.023, "abbe_number": 26, "onset_of_direct_absorption_at_1_per_μm_eV": 4.28, "onset_above_band_gap_eV": 0.56, "onset_of_direct_absorption_at_10_per_μm_eV": 4.49, "direct_absorption_at_589_nm_per_μm": 0, "efficiency_of_an_ideal_solar_cell_0.5_μm_thick_by_direct_absorption_percent": 0.0}, "ground_state": {"method": "r²SCAN", "program": "dft", "energy_above_hull_meV_per_atom": 13, "magnetic_order": "none"}, "notes_on_the_results": {"notes": ["Every transition is moved up by 1.05 eV, which makes the least direct gap 3.77 eV, as in HSE06. The band gap in HSE06 is 3.72 eV, and without phonons nothing is absorbed between the two.", "The transition across r²SCAN's least direct gap, at the zone-boundary point k = (1, 0, 0), is forbidden or nearly so: its Kane energy 2|p|²/m is under 0.01 eV. The first transition at that point whose mean Kane energy is 1 eV or more lies 0.77 eV higher.", "Direct absorption that is under 1 per μm, but can still matter in a thick piece, begins at the least direct gap of 3.77 eV.", "The polarisations' onsets lie close together: their spread, from where one reaches 1 per μm to where all do, is 0.05 eV.", "Up to 11 eV, the mean ε₂, smoothed by 0.1 eV, has peaks of 4.3 at 4.9 eV and 6.9 at 8.3 eV.", "The remaining notes are on the crystal's structure and ground state.", "The crystal lies 13 meV per atom above another structure of this formula, one built by analogy with a form of Sr₂DyBiO₆, in space group P2_1/c."]}, "run_times": {"this_property": ["HSE06 single point (10 atoms, 4×4×4 k-mesh): 18 s on 16 vCPUs (Intel Xeon).", "r²SCAN single point with independent-particle optics (10 atoms, 5×5×5 k-mesh, 88 bands, k·p interpolation between the k-points): 45 s on 4 vCPUs (Intel Xeon).", "r²SCAN single point with independent-particle optics (10 atoms, 5×5×5 k-mesh, 1 k-point for the optics, 32 empty bands): 14 s on 4 vCPUs (Intel Xeon).", "Together these used 8.7 vCPU-minutes."]}}